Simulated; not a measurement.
{"material": "amorphous Zn₄₂Sn₃₇In₂₁ oxide", "family": "amorphous oxide semiconductors", "design": {"base": "Zn", "second": "Sn", "second_percent": 37, "third": "In", "third_percent": 21, "fourth": null, "fourth_percent": 0}, "nominal_atomic_percent": {"In": 8.48, "O": 59.6, "Sn": 14.95, "Zn": 16.97}, "method": "One cell of this glass, which learned potentials quenched from the melt and DFT then relaxed. One cell's values scatter about the glass's. Springs kept the hot anions from pairing. So fast a quench leaves more disorder than a real glass has, and the composition may really crystallise or unmix. VASP then calculated the cells in r²SCAN+rVV10 at one k-point, without spin. A learned potential proposes how the ions follow a strain or a field, and directions in which it slides are pinned. That can leave one cell's modulus a fifth too high. The moduli are Voigt's averages, an upper bound. Neighbours are counted within 1.32 times the cation's usual distance to its three nearest anions, and their means are over the cations. The mean bond length averages each kind of bond's median. The formation energy is from the elements' crystals and molecules, with no correction. The electrons' responses are plain r²SCAN's. The spectrum is of independent electrons on a finer mesh, with the empty bands raised by HSE06's shift. Tauc's line is fitted where α is 30,000 to 200,000 per cm, and no gap is given where it ends well below the cells' lowest transitions. The index is at 633 nm, from ε∞ in a finite field, with that spectrum's dispersion.", "check_against_measurements": {"summary": "Against measurements on dense films and bulk glasses of oxides and oxynitrides, this method's mean error, and its root-mean-square error in a change, were: density 1% low and 5% (45 cases); Young's modulus 18% low and 21% (29 cases); index 1% high and 3% (34 cases); dielectric constant κ 3% low and 37% (76 cases); Tauc gap 13% low and 23% (31 cases, and 1 with no value). Over amorphous materials of all sorts, they were 1% high and 2% for 50 bond lengths, and 1% high and 13% for 53 coordination numbers. No formation energy or thermal conductivity was compared.", "properties": {"density": {"bar": "met", "least_change_taken_as_resolved": "12%"}, "Young's modulus": {"bar": "missed, with an error in a change of 21% (23% among films), against a bar of 11% and 64% for predicting no change", "least_change_taken_as_resolved": "26%"}, "refractive index": {"bar": "missed, with an error in a change of 4.1% among films, against a bar of 3.5% and 19% for predicting no change", "least_change_taken_as_resolved": "7%"}, "dielectric constant κ": {"bar": "missed, with an error in a change of 37% (45% among films), against a bar of 15% and 90% for predicting no change", "least_change_taken_as_resolved": "57%"}, "mean bond length": {"bar": "missed, with an error in a change of 2.7% among films, against a bar of 2% and 22% for predicting no change", "least_change_taken_as_resolved": "4%"}, "mean coordination number": {"bar": "missed, with an error in a change of 13% (15% among films), against a bar of 10% and 69% for predicting no change", "least_change_taken_as_resolved": "17%"}}}, "atoms_in_the_cell": {"In": 8, "O": 59, "Sn": 15, "Zn": 17}, "density_g_per_cm3": 6.505, "youngs_modulus_gpa": 122.377, "mean_coordination": 5.225, "mean_bond_length_angstrom": 2.071, "formation_energy_ev_per_atom": -1.694, "bulk_modulus_gpa": 123.568, "shear_modulus_gpa": 45.836, "failures": [], "structure_from_the_learned_potential": {"cubic_cell_side_angstrom": 10.67, "positions_angstrom": {"In": [[7.464, 4.923, 10.599], [7.637, 7.223, 8.107], [5.174, 1.105, 3.947], [10.548, 8.871, 0.025], [2.383, 0.415, 1.278], [9.676, 0.955, 6.754], [5.378, 10.329, 0.685], [3.082, 6.164, 1.693]], "O": [[10.118, 8.994, 2.096], [5.851, 3.435, 10.383], [8.961, 7.971, 6.601], [6.012, 9.891, 4.386], [0.672, 4.222, 3.911], [5.161, 6.786, 3.755], [6.316, 7.387, 6.238], [4.158, 10.436, 2.5], [8.702, 8.358, 9.714], [6.25, 2.187, 2.47], [6.928, 9.417, 7.656], [5.755, 2.184, 5.707], [9.187, 3.129, 2.662], [9.137, 5.45, 9.247], [2.551, 3.195, 5.938], [4.812, 8.96, 9.879], [5.061, 4.768, 5.798], [3.172, 9.469, 7.808], [6.184, 8.612, 1.726], [8.155, 5.498, 6.642], [3.757, 8.499, 5.218], [6.315, 6.217, 9.333], [8.194, 1.061, 8.174], [3.68, 2.479, 3.506], [1.051, 9.375, 4.301], [0.89, 6.391, 1.49], [3.292, 0.532, 5.481], [10.36, 6.575, 3.973], [0.536, 10.118, 7.256], [0.033, 4.043, 0.589], [7.167, 3.646, 7.973], [3.764, 6.694, 7.761], [10.174, 0.171, 9.981], [3.676, 6.591, 10.405], [5.889, 5.712, 1.323], [2.93, 8.031, 2.429], [1.637, 1.831, 10.515], [10.511, 2.674, 8.214], [3.913, 3.554, 8.233], [0.37, 4.84, 6.829], [8.744, 2.958, 5.992], [7.839, 7.824, 3.878], [3.294, 4.194, 1.574], [7.107, 0.592, 0.034], [5.142, 1.122, 8.364], [2.376, 1.57, 8.009], [0.849, 7.553, 9.233], [4.159, 1.341, 0.518], [8.547, 0.278, 2.572], [1.817, 4.696, 9.375], [0.173, 1.414, 5.029], [8.53, 5.846, 1.645], [8.407, 2.842, 10.534], [2.005, 9.569, 10.473], [7.571, 4.863, 4.197], [1.339, 7.539, 6.335], [1.034, 1.01, 2.656], [8.844, 10.378, 5.197], [2.934, 5.838, 4.657]], "Sn": [[10.282, 10.612, 3.635], [4.473, 6.707, 5.865], [2.919, 8.024, 9.214], [6.878, 3.948, 5.884], [6.914, 6.213, 2.928], [2.152, 9.477, 6.008], [4.03, 1.962, 6.793], [1.733, 3.557, 7.783], [7.373, 9.066, 5.667], [7.996, 1.91, 1.617], [4.614, 8.684, 3.373], [10.25, 4.965, 2.305], [6.805, 2.084, 9.192], [1.064, 5.842, 5.244], [9.214, 4.161, 7.694]], "Zn": [[8.316, 10.164, 9.262], [2.002, 1.823, 4.296], [4.846, 3.083, 1.434], [5.124, 9.797, 8.092], [4.525, 5.269, 8.932], [0.294, 5.734, 10.025], [9.872, 3.019, 4.445], [5.574, 7.332, 0.134], [8.795, 6.562, 5.15], [1.302, 0.223, 8.983], [10.329, 2.191, 10.249], [8.074, 9.029, 2.306], [10.614, 8.179, 7.544], [3.594, 2.096, 9.572], [3.697, 4.085, 4.461], [0.923, 7.922, 2.907], [1.913, 3.654, 0.436]]}}, "structure_relaxed_by_dft": {"cubic_cell_side_angstrom": 10.667, "positions_angstrom": {"In": [[7.456, 4.919, 10.599], [7.637, 7.219, 8.123], [5.174, 1.102, 3.949], [10.539, 8.871, 0.031], [2.384, 0.421, 1.28], [9.68, 0.954, 6.758], [5.379, 10.327, 0.688], [3.075, 6.161, 1.709]], "O": [[10.117, 8.993, 2.098], [5.838, 3.433, 10.374], [8.958, 7.972, 6.62], [6.016, 9.885, 4.392], [0.682, 4.21, 3.899], [5.169, 6.793, 3.763], [6.315, 7.384, 6.25], [4.157, 10.439, 2.509], [8.691, 8.344, 9.736], [6.248, 2.169, 2.461], [6.921, 9.414, 7.663], [5.751, 2.189, 5.704], [9.196, 3.123, 2.65], [9.122, 5.457, 9.231], [2.552, 3.206, 5.923], [4.801, 8.959, 9.883], [5.058, 4.772, 5.801], [3.165, 9.465, 7.811], [6.187, 8.609, 1.727], [8.146, 5.498, 6.622], [3.755, 8.503, 5.22], [6.309, 6.217, 9.343], [8.186, 1.056, 8.161], [3.691, 2.483, 3.497], [1.049, 9.375, 4.303], [0.889, 6.396, 1.493], [3.294, 0.533, 5.478], [10.359, 6.564, 3.97], [0.537, 10.11, 7.257], [0.035, 4.049, 0.569], [7.166, 3.649, 7.968], [3.761, 6.695, 7.765], [10.163, 0.17, 9.98], [3.669, 6.584, 10.414], [5.887, 5.694, 1.335], [2.932, 8.037, 2.428], [1.64, 1.826, 10.505], [10.504, 2.674, 8.207], [3.913, 3.551, 8.225], [0.366, 4.837, 6.82], [8.737, 2.951, 5.988], [7.847, 7.812, 3.883], [3.283, 4.194, 1.563], [7.105, 0.596, 0.031], [5.144, 1.121, 8.355], [2.372, 1.567, 7.996], [0.85, 7.555, 9.236], [4.16, 1.338, 0.52], [8.553, 0.283, 2.567], [1.811, 4.706, 9.345], [0.177, 1.417, 5.037], [8.529, 5.836, 1.647], [8.4, 2.85, 10.525], [1.995, 9.561, 10.484], [7.529, 4.802, 4.161], [1.342, 7.531, 6.323], [1.034, 1.01, 2.657], [8.849, 10.364, 5.202], [2.939, 5.845, 4.636]], "Sn": [[10.279, 10.613, 3.638], [4.472, 6.712, 5.871], [2.918, 8.021, 9.222], [6.874, 3.948, 5.879], [6.918, 6.21, 2.935], [2.151, 9.479, 6.006], [4.027, 1.961, 6.786], [1.729, 3.547, 7.77], [7.371, 9.063, 5.677], [7.995, 1.91, 1.612], [4.611, 8.684, 3.377], [10.253, 4.959, 2.295], [6.802, 2.083, 9.181], [1.073, 5.831, 5.236], [9.21, 4.163, 7.682]], "Zn": [[8.305, 10.153, 9.258], [1.992, 1.852, 4.285], [4.836, 3.088, 1.445], [5.117, 9.791, 8.091], [4.512, 5.263, 8.948], [0.286, 5.737, 10.01], [9.865, 3.022, 4.443], [5.568, 7.329, 0.146], [8.819, 6.574, 5.166], [1.305, 0.228, 8.985], [10.326, 2.186, 10.242], [8.078, 9.027, 2.31], [10.618, 8.17, 7.546], [3.614, 2.095, 9.568], [3.717, 4.092, 4.448], [0.922, 7.923, 2.915], [1.92, 3.661, 0.401]]}}, "run_times": ["melt and quench on the learned potential PET-MAD-S 1.6 (with VASP's single points, to correct its pressure), 6 runs (99 to 104 atoms): 2,788 to 6,557 s each on 16 vCPUs (AMD EPYC).", "r²SCAN+rVV10 relaxation in VASP, 6 runs (99 to 104 atoms): 720 to 1,929 s each on 16 vCPUs (AMD EPYC).", "r²SCAN response to a field in VASP, 4 runs (99 to 104 atoms): 2,377 to 3,220 s each on 16 vCPUs (AMD EPYC).", "r²SCAN+rVV10 force constants in VASP, 4 runs (99 to 104 atoms): 1,900 to 2,111 s each on 16 vCPUs (AMD EPYC).", "r²SCAN+rVV10 elastic constants in VASP, 6 runs (99 to 104 atoms): 1,849 to 3,649 s each on 16 vCPUs (AMD EPYC, Intel Xeon).", "HSE06 levels in VASP, 4 runs (99 to 104 atoms): 245 to 455 s each on 16 vCPUs (AMD EPYC, Intel Xeon).", "r²SCAN optical spectrum in VASP, 4 runs (99 to 104 atoms): 1,469 to 2,958 s each on 16 vCPUs (AMD EPYC, Intel Xeon).", "r²SCAN response to a field in VASP (again, by damped steps, as the Born charges had missed their sum rule) (104 atoms): 3,774 s on 16 vCPUs (Intel Xeon)."]}